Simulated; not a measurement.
{"formula": "Eu3Au", "space_group": "Pnma", "property": "magnetic ground state among collinear orders", "method": {"name": "r²SCAN", "program": "dft", "known_error": "On compounds whose moments are Eu's in our tests, it told rightly whether a magnet has a net moment or is an antiferromagnet in 40 of 65, gave a net moment to 25 of the 51 antiferromagnets, and gave moments to all 6 that have no magnetic order. Its competing phases and elements may have used any of our builds. Put on one zero, their energies agreed within 0.13 meV per atom in nine of ten, but about one magnetic run in fifty ended in another state."}, "notes": ["The moments are spins alone, and a site's is that within a sphere whose radius is about 0.4 of its atom's shortest bond.", "A label such as Eu1 counts that element's sites, in the structure's order.", "The values with spin–orbit coupling rest on a further run, with no atom moved and the spins started along c. All the others leave it out.", "The polarisation is averaged over about 0.1 eV.", "Eu's filled 4f levels lie too high, and can add states of one spin at the Fermi level, so the polarisation may be far too large.", "r²SCAN puts Eu's filled 4f levels too high, which narrows the gap of a compound of divalent Eu or closes it, and its volume can be 5% too small.", "r²SCAN can choose the wrong magnetic order in a metal."], "caution": "Some of these results are doubtful; see the notes after them.", "values": {"magnetic_order": "ferromagnetic", "kind_of_order_is_decided_in_this_method": true, "net_moment_μB_per_formula_unit": 22.77, "magnetisation_T": 1.93, "site_moments_μB": {"Eu1": 6.96, "Eu2": 6.96}, "spin_polarisation_at_fermi_level_percent": 53, "with_spin_orbit": {"sizes_of_spin_moments_μB": {"Eu": 6.92}, "net_spin_moment_μB_per_formula_unit": 22.7}, "without_it_on_the_same_k_points": {"sizes_of_spin_moments_μB": {"Eu": 6.97}, "net_spin_moment_μB_per_formula_unit": 22.82}, "list_of_orders": [{"order": "parallel spins", "energy_meV_per_magnetic_atom": 0}, {"order": "spins opposed in all of the Eu2–Eu2 pairs at 3.77 Å, none of the Eu1–Eu2 pairs at 3.78 Å and none of the Eu2–Eu2 pairs at 3.84 Å", "energy_meV_per_magnetic_atom": 56}, {"order": "spins opposed in all of the Eu2–Eu2 pairs at 3.77 Å, none of the Eu1–Eu2 pairs at 3.78 Å and all of the Eu2–Eu2 pairs at 3.84 Å", "energy_meV_per_magnetic_atom": 64}]}, "structure": {"cell": {"a": 7.786, "b": 10.22, "c": 6.909}, "sites": [["Eu", "4c", 0.0261, 0.25, 0.1402], ["Eu", "8d", 0.1755, 0.06, 0.6662], ["Au", "4c", 0.3796, 0.25, 0.9391]], "relaxed_in": "r²SCAN", "starting_structure": "a calculated one from the Materials Project"}, "ground_state": {"method": "r²SCAN", "program": "dft", "energy_above_hull_meV_per_atom": 0}, "notes_on_the_results": {"notes": ["By their coarse meshes of k-points, the list's energies can be several meV off.", "This is the lowest state found from ten collinear starts. The list's distances and energies, per Eu, are from rougher runs with fewer k-points, on the structure relaxed from parallel spins. With the two compared states relaxed and with the full k-points, the best other state lies 49 meV per Eu higher. The list leaves out further states, from +65 up."]}}